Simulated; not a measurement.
{"material": "amorphous Al₇₈Ti₂₂ oxide", "family": "silicate glasses and oxynitrides", "design": {"base": "Al", "second": "Ti", "second_percent": 22, "third": null, "third_percent": 0, "fourth": null, "fourth_percent": 0, "nitrogen": 0}, "nominal_atomic_percent": {"Al": 29.89, "O": 61.69, "Ti": 8.43}, "method": "One cell of this glass, which learned potentials quenched from the melt and DFT then relaxed. One cell's values scatter about the glass's. Springs kept the hot anions from pairing. So fast a quench leaves more disorder than a real glass has, and the composition may really crystallise or unmix. VASP then calculated the cells in r²SCAN+rVV10 at one k-point, without spin. A learned potential proposes how the ions follow a strain or a field, and directions in which it slides are pinned. That can leave one cell's modulus a fifth too high. The moduli are Voigt's averages, an upper bound. Neighbours are counted within 1.32 times the cation's usual distance to its three nearest anions, and their means are over the cations. The mean bond length averages each kind of bond's median. The formation energy is from the elements' crystals and molecules, with no correction. The electrons' responses are plain r²SCAN's. The spectrum is of independent electrons on a finer mesh, with the empty bands raised by HSE06's shift. Tauc's line is fitted where α is 30,000 to 200,000 per cm, and no gap is given where it ends well below the cells' lowest transitions. The index is at 633 nm, from ε∞ in a finite field, with that spectrum's dispersion.", "check_against_measurements": {"summary": "Against measurements on dense films and bulk glasses of oxides and oxynitrides, this method's mean error, and its root-mean-square error in a change, were: density 1% low and 5% (45 cases); Young's modulus 18% low and 21% (29 cases); index 1% high and 3% (34 cases); dielectric constant κ 3% low and 37% (76 cases); Tauc gap 13% low and 23% (31 cases, and 1 with no value). Over amorphous materials of all sorts, they were 1% high and 2% for 50 bond lengths, and 1% high and 13% for 53 coordination numbers. No formation energy or thermal conductivity was compared.", "properties": {"density": {"bar": "met", "least_change_taken_as_resolved": "12%"}, "Young's modulus": {"bar": "missed, with an error in a change of 21% (23% among films), against a bar of 11% and 64% for predicting no change", "least_change_taken_as_resolved": "26%"}, "refractive index": {"bar": "missed, with an error in a change of 4.1% among films, against a bar of 3.5% and 19% for predicting no change", "least_change_taken_as_resolved": "7%"}, "dielectric constant κ": {"bar": "missed, with an error in a change of 37% (45% among films), against a bar of 15% and 90% for predicting no change", "least_change_taken_as_resolved": "57%"}, "Tauc gap": {"bar": "missed, with an error in a change of 23%, against a bar of 9% and 39% for predicting no change", "least_change_taken_as_resolved": "26%"}, "mean bond length": {"bar": "missed, with an error in a change of 2.7% among films, against a bar of 2% and 22% for predicting no change", "least_change_taken_as_resolved": "4%"}, "mean coordination number": {"bar": "missed, with an error in a change of 13% (15% among films), against a bar of 10% and 69% for predicting no change", "least_change_taken_as_resolved": "17%"}}}, "atoms_in_the_cell": {"Al": 30, "O": 61, "Ti": 8}, "density_g_per_cm3": 3.438, "youngs_modulus_gpa": 178.769, "mean_coordination": 5.026, "mean_bond_length_angstrom": 1.853, "formation_energy_ev_per_atom": -3.262, "static_dielectric_constant": 11.682, "refractive_index": 1.855, "tauc_gap_ev": 4.572, "bulk_modulus_gpa": 147.533, "shear_modulus_gpa": 68.861, "electronic_dielectric_constant": 3.344, "hse06_gap_between_levels_at_gamma_ev": 4.329, "failures": [], "structure_from_the_learned_potential": {"cubic_cell_side_angstrom": 10.155, "positions_angstrom": {"Al": [[6.406, 9.298, 8.666], [4.878, 8.026, 1.453], [1.545, 1.275, 9.443], [8.427, 0.843, 9.913], [6.715, 2.682, 0.835], [3.25, 5.891, 0.071], [7.485, 7.817, 3.575], [1.752, 9.943, 4.962], [5.158, 0.981, 6.467], [2.66, 2.372, 6.546], [4.703, 0.954, 10.032], [1.626, 7.613, 6.516], [1.603, 4.587, 5.457], [8.269, 8.244, 0.467], [1.642, 8.365, 0.62], [9.586, 5.997, 7.186], [2.502, 7.167, 3.482], [9.925, 6.512, 2.372], [9.87, 3.325, 1.043], [6.631, 7.047, 5.989], [10.083, 0.301, 2.251], [1.486, 4.346, 8.771], [4.678, 6.972, 7.714], [6.703, 2.476, 4.036], [6.542, 0.062, 1.692], [2.996, 0.719, 2.05], [2.976, 9.657, 7.769], [3.352, 3.241, 0.624], [6.355, 5.146, 2.73], [9.931, 6.152, 9.829]], "O": [[4.039, 7.924, 3.066], [9.203, 0.145, 6.805], [8.076, 6.578, 9.804], [2.425, 1.303, 7.928], [1.346, 9.388, 6.745], [1.778, 3.811, 7.103], [5.846, 0.944, 4.82], [1.36, 1.521, 5.467], [2.919, 3.353, 4.99], [9.853, 5.125, 1.241], [3.725, 0.036, 6.124], [5.773, 6.455, 1.621], [6.586, 4.332, 8.604], [9.518, 6.088, 3.995], [3.378, 4.858, 1.573], [8.219, 9.332, 9.059], [8.495, 7.572, 2.179], [6.836, 6.252, 4.148], [4.629, 10.129, 1.468], [4.568, 2.573, 6.951], [1.765, 9.384, 9.18], [5.022, 2.663, 0.329], [10.038, 7.584, 7.74], [7.817, 8.419, 5.234], [4.808, 6.254, 9.316], [1.451, 9.986, 1.517], [10.072, 7.923, 0.192], [7.758, 3.945, 3.369], [8.307, 1.564, 4.663], [8.451, 2.546, 0.334], [9.849, 4.915, 8.519], [2.997, 1.385, 0.257], [2.986, 2.512, 2.35], [6.824, 4.413, 1.133], [5.245, 5.746, 6.532], [6.345, 9.072, 3.065], [6.611, 0.911, 10.063], [0.005, 2.144, 2.454], [1.576, 6.034, 9.606], [10.115, 3.786, 4.996], [2.412, 5.496, 4.046], [5.282, 3.906, 3.504], [4.627, 9.938, 8.693], [1.072, 3.027, 10.058], [6.395, 8.652, 0.441], [5.245, 8.14, 5.399], [0.176, 0.003, 3.951], [0.929, 6.024, 6.229], [6.664, 1.726, 2.371], [8.555, 10.061, 1.373], [1.303, 7.335, 2.214], [6.258, 7.793, 7.694], [3.33, 7.683, 0.58], [6.628, 0.326, 7.209], [2.021, 8.122, 4.854], [3.051, 0.135, 3.717], [3.2, 4.226, 9.308], [3.143, 7.742, 7.471], [10.028, 0.832, 9.252], [8.06, 5.885, 6.37], [6.89, 3.474, 5.704]], "Ti": [[10.093, 1.982, 4.403], [4.694, 9.322, 4.265], [8.475, 4.874, 4.735], [7.831, 0.069, 5.77], [5.795, 4.033, 7.004], [3.474, 3.99, 3.343], [6.495, 5.644, 9.961], [10.13, 9.355, 8.169]]}}, "structure_relaxed_by_dft": {"cubic_cell_side_angstrom": 10.155, "positions_angstrom": {"Al": [[6.41, 9.3, 8.669], [4.875, 8.03, 1.452], [1.55, 1.286, 9.442], [8.426, 0.843, 9.908], [6.711, 2.683, 0.826], [3.247, 5.889, 0.071], [7.464, 7.825, 3.57], [1.742, 9.942, 4.96], [5.165, 0.984, 6.47], [2.666, 2.377, 6.55], [4.698, 0.954, 10.027], [1.624, 7.616, 6.512], [1.602, 4.582, 5.457], [8.266, 8.242, 0.47], [1.641, 8.352, 0.614], [9.593, 6.001, 7.182], [2.504, 7.164, 3.478], [9.923, 6.512, 2.381], [9.859, 3.324, 1.047], [6.643, 7.051, 5.994], [10.077, 0.297, 2.247], [1.476, 4.345, 8.777], [4.679, 6.968, 7.71], [6.696, 2.484, 4.032], [6.543, 0.066, 1.692], [2.99, 0.711, 2.046], [2.982, 9.656, 7.766], [3.362, 3.241, 0.635], [6.355, 5.147, 2.731], [9.921, 6.155, 9.829]], "O": [[4.04, 7.925, 3.068], [9.217, 0.139, 6.798], [8.072, 6.575, 9.809], [2.426, 1.304, 7.928], [1.355, 9.391, 6.743], [1.781, 3.815, 7.108], [5.844, 0.964, 4.822], [1.36, 1.519, 5.472], [2.928, 3.354, 4.994], [9.844, 5.12, 1.247], [3.737, 0.032, 6.121], [5.783, 6.464, 1.624], [6.596, 4.331, 8.605], [9.536, 6.068, 4.001], [3.404, 4.867, 1.585], [8.224, 9.331, 9.058], [8.492, 7.571, 2.188], [6.839, 6.251, 4.146], [4.623, 10.122, 1.464], [4.576, 2.577, 6.953], [1.768, 9.379, 9.179], [5.022, 2.662, 0.319], [10.032, 7.591, 7.737], [7.825, 8.423, 5.223], [4.801, 6.241, 9.31], [1.448, 9.979, 1.517], [10.066, 7.921, 0.198], [7.765, 3.951, 3.36], [8.301, 1.563, 4.658], [8.445, 2.547, 0.326], [9.848, 4.919, 8.517], [2.994, 1.389, 0.267], [2.979, 2.507, 2.358], [6.81, 4.41, 1.132], [5.258, 5.743, 6.53], [6.337, 9.087, 3.066], [6.607, 0.907, 10.062], [10.146, 2.139, 2.448], [1.568, 6.04, 9.615], [10.113, 3.773, 5.005], [2.403, 5.491, 4.042], [5.288, 3.891, 3.506], [4.627, 9.939, 8.687], [1.051, 3.023, 10.053], [6.396, 8.655, 0.439], [5.257, 8.14, 5.395], [0.171, 0.002, 3.95], [0.934, 6.027, 6.227], [6.663, 1.731, 2.367], [8.548, 10.057, 1.372], [1.303, 7.335, 2.214], [6.259, 7.791, 7.7], [3.329, 7.68, 0.582], [6.632, 0.32, 7.206], [2.02, 8.124, 4.847], [3.047, 0.136, 3.719], [3.185, 4.225, 9.327], [3.147, 7.743, 7.463], [10.036, 0.817, 9.27], [8.067, 5.894, 6.367], [6.904, 3.491, 5.693]], "Ti": [[10.095, 1.981, 4.409], [4.685, 9.33, 4.275], [8.474, 4.871, 4.737], [7.836, 0.072, 5.767], [5.807, 4.033, 7.006], [3.476, 3.989, 3.344], [6.488, 5.65, 9.966], [10.138, 9.362, 8.172]]}}, "run_times": ["melt and quench on the learned potential PET-MAD-S 1.6 (with VASP's single points, to correct its pressure), 6 runs (99 to 102 atoms): 5,921 to 6,767 s each on 4 vCPUs (AMD EPYC).", "r²SCAN+rVV10 relaxation in VASP, 6 runs (99 to 102 atoms): 310 to 759 s each on 16 vCPUs (AMD EPYC).", "r²SCAN response to a field in VASP, 4 runs (99 to 102 atoms): 736 to 1,443 s each on 16 vCPUs (AMD EPYC).", "r²SCAN+rVV10 force constants in VASP, 4 runs (99 to 102 atoms): 638 to 797 s each on 16 vCPUs (AMD EPYC).", "r²SCAN+rVV10 elastic constants in VASP, 6 runs (99 to 102 atoms): 648 to 1,417 s each on 16 vCPUs (AMD EPYC, Intel Xeon).", "HSE06 levels in VASP, 4 runs (99 to 102 atoms): 132 to 257 s each on 16 vCPUs (AMD EPYC).", "r²SCAN optical spectrum in VASP, 4 runs (99 to 102 atoms): 263 to 619 s each on 16 vCPUs (AMD EPYC)."]}